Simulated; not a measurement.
{"formula": "Ca4Mn3RuSi4", "space_group": "P-4m2", "property": "plasma frequency and Fermi velocity", "method": {"name": "r²SCAN", "program": "The DFT code and BoltzTraP2 26.3.1", "known_error": "In our tests on 28 metals, its plasma frequencies missed the measured ones by 13% in the median and were mostly too high, most of all in the magnets Fe and FeSn, at 1.7 and 2.6 times the measured."}, "notes": ["BoltzTraP2 interpolated the bands from 225 irreducible k-points. The sums over the Fermi surface are at 300 K, without spin–orbit coupling. The plasma frequency is Drude's, unscreened. All electrons are taken to have one mean free path λ, which isn't calculated. Correlations that make electrons heavier are left out.", "These are the figures of the magnetic order that is given, and can change much with that order.", "The remaining notes are on the crystal's structure and ground state.", "r²SCAN can give a metal moments that are too large, or that the real one lacks, and can choose the wrong order."], "caution": "The crystal's structure or ground state is in some doubt; see the notes after the results.", "values": {"plasma_frequency_eV": 1.97, "rms_fermi_velocity_1e5_m_per_s": 3.39, "resistivity_times_mean_free_path_1e-16_ohm_m2": 44.4, "lowest_plasma_frequency_eV": 0.4, "highest_plasma_frequency_eV": 2.39, "resistivity_times_mean_free_path_along_best_axis_1e-16_ohm_m2": 30.1, "resistivity_times_mean_free_path_along_worst_axis_1e-16_ohm_m2": 831, "spin_polarisation_of_current_percent": -22}, "structure": {"cell": {"a": 4.151, "c": 14.062}, "sites": [["Ca", "2g", 0, 0.5, 0.1693], ["Ca", "2g", 0, 0.5, 0.6619], ["Mn", "1a", 0, 0, 0], ["Mn", "1b", 0.5, 0.5, 0], ["Mn", "1c", 0.5, 0.5, 0.5], ["Ru", "1d", 0, 0, 0.5], ["Si", "2g", 0, 0.5, 0.4068], ["Si", "2g", 0, 0.5, 0.8941]], "relaxed_in": "r²SCAN", "starting_structure": "a calculated one, made by putting other elements into a structure from the Materials Project or the Crystallography Open Database and relaxing it with the learned potential PET-OMat"}, "ground_state": {"method": "r²SCAN", "program": "dft", "energy_above_hull_meV_per_atom": 34, "magnetic_order": "ferrimagnetic", "kind_of_order_is_decided_in_this_method": false}, "notes_on_the_results": {"notes": ["The plasma frequency is 2.39 eV in the ab plane and 0.40 along c, with a root mean square of 1.97.", "The resistivity times λ is 30.1 × 10⁻¹⁶ Ω m² in the ab plane and 831 along c, with a harmonic mean of 44.4.", "The mean plasma frequency is 1.23 eV for the majority spin and 1.54 eV for the minority spin, which add in squares. In these sums the two spins have 0.12 and 0.14 states per eV and atom, with root-mean-square velocities of 3.05 and 3.67 × 10⁵ m/s. With one relaxation time, the current's spin polarisation is 22%, in favour of the minority spin.", "The remaining notes are on the crystal's structure and ground state.", "The magnetic order is undecided, since the lowest states are too close to rank with confidence."]}, "run_times": {"this_property": ["r²SCAN single point with band energies, 5 runs (12 atoms, 392 k-points, spin-polarised): from 23 s (bands at 44 k-points) to 84 s (bands at 320 k-points) on 16 vCPUs (AMD EPYC), summing to 4.4 min.", "BoltzTraP2, band interpolation and Boltzmann transport, 3 runs (12 atoms): from 4 s (12 bands, 44 irreducible k-points) to 6 s (13 bands, 98 irreducible k-points) on 4 vCPUs (Intel Xeon), summing to 14 s.", "Together these used 72 vCPU-minutes."]}}